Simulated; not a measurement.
{"formula": "Na2YbNb2O7", "space_group": "Imm2", "property": "a calculation that gave no result", "of": {"calculation": "a calculation of field gradients", "settings": {"element": "Na", "spin_orbit": false}}, "method": {"name": "a calculation of field gradients, for the crystal as relaxed in r²SCAN", "program": "dft"}, "notes": ["The remaining notes are on the crystal's structure and ground state.", "r²SCAN binds trivalent Yb too weakly, by about 0.6 eV for each Yb atom beyond its usual error, and divalent YbCl₂ by 0.4, in our tests against measurement. It also puts Yb's filled 4f levels too high, which narrows the gap of a compound of divalent Yb or closes it.", "Without a U, r²SCAN can turn an insulating oxide or halide with moments into a metal.", "r²SCAN can give a metal moments that are too large, or that the real one lacks, and can choose the wrong order."], "caution": "The crystal's structure or ground state is in some doubt; see the notes after the results.", "structure": {"cell": {"a": 3.969, "b": 19.319, "c": 4.096}, "sites": [["Na", "4d", 0, 0.2566, 0], ["Yb", "2a", 0, 0, 0.3966], ["Nb", "4d", 0, 0.3961, 0.4605], ["O", "2b", 0, 0.5, 0.5535], ["O", "4d", 0, 0.0896, -0.0174], ["O", "4d", 0, 0.2999, 0.5023], ["O", "4d", 0, 0.406, -0.0029]], "relaxed_in": "r²SCAN", "starting_structure": "a calculated one from the Alexandria database"}, "ground_state": {"method": "r²SCAN", "program": "dft", "energy_above_hull_meV_per_atom": 77, "magnetic_order": "ferromagnetic", "kind_of_order_is_decided_in_this_method": false}, "notes_on_the_results": {"notes": ["The electrons settled in another state when they were calculated again.", "The remaining notes are on the crystal's structure and ground state.", "The crystal's relaxation moved far from the starting structure.", "The magnetic order is undecided, since the lowest states are too close to rank with confidence.", "Spin–orbit coupling takes the ground state's largest spin moment from 0.28 to 0.18 μB."]}, "run_times": {"this_calculation": ["r²SCAN single point with electric field gradients, 3 runs (12 atoms, spin-polarised): from 79 s (560 k-points) to 3.2 min (1,280 k-points) on 16 vCPUs (Intel Xeon), summing to 6.1 min."]}}